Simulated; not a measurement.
{"property": "segregation of a dopant, solute or vacancy to a planar fault", "host": "Cu", "host_structure": "fcc", "fault": "coherent twin boundary on (1 1 1)", "guest": "Pb on a site of Cu", "series": ["Guests on sites of Cu at the coherent twin boundary on (1 1 1) in fcc Cu"], "definition": "A segregation energy is that of the cell with the guest at a site, less that with it at the reference, 8.3 Å from the fault's middle. A negative one means that the fault binds the guest.", "method": "r²SCAN, with plane waves and PAW, in a fixed periodic cell of 192 sites, in which the faults lie 17 Å apart and the guest 8.8 Å from its images. The learned potential PET-MAD, which knows no charge, relaxed 15 starts, with the guest or its neighbours pushed off each site. r²SCAN relaxed every atom, from each ideal site, keeping each start's symmetry. The plane waves faded out smoothly about a cutoff of 450 eV, with Gaussian smearing of 0.2 eV, and energies are taken to zero width. It was relaxed on 4×4×1 k-points, and its energy is on 7×7×2. The DFT code's search for lower electronic states ran on each final structure, on the coarser mesh, and included magnetic ones. PBEsol and RPBE repeated the main sites as single points on r²SCAN's structures, at 360 and 360 eV. The structures were scaled by 0.997 for PBEsol and 1.027 for RPBE, which brings the pure host to that functional's own volume. There is no spin–orbit coupling, and no vibration or temperature. Neighbours are listed out to 3.08 Å, or to 1.22 times the nearest one's distance if that is more.", "known_errors": "No segregation energy has been checked directly. The changes that they imply in an intrinsic fault's energy missed their check against four measured alloys of Cu and Ag, with 5 to 10% of solute: all fell, as measured, but the median error was 75% (8 mJ/m²), and the three of Cu fell too far. Wider or longer cells, or denser k-meshes, moved the energies of ten substitutional solutes in nonmagnetic elemental metals by 0.005 eV (5%) on average, and at most by 0.02. Larger cells weren't tried in compounds. A search with three times the starts and no symmetry changed one of 13 cases drawn at random, none of them an interstitial, by over 0.01 eV. That was Ni in TiN, by 0.06, which can leave its site in several directions. A metal's expansion is an estimate, corrected by the finer mesh's stress and a guessed stiffness, and can differ by 0.05 Å from its relaxed structure's.", "segregation_energy_on_the_site_nearest_the_fault's_middle_eV": {"r2SCAN": -0.059, "PBEsol": -0.062, "RPBE": -0.047}, "agreement": "The methods agree on the sign. They span 0.015, or 27% of their mean size.", "sites": [{"height_ang": 0.0, "segregation_energy_eV": {"r2SCAN": -0.059, "PBEsol": -0.062, "RPBE": -0.047}, "r2SCAN": {"without_the_guest": {"stacking": "hexagonal", "neighbours_ang": "12 Cu at 2.530", "bader_charge_e": 0.0}, "neighbours_ang": "6 Cu at 2.632, 6 Cu at 2.671", "move_off_the_site_ang": 0.0, "bader_charge_e": 0.12, "segregation_on_the_coarser_mesh_eV": -0.049}}, {"height_ang": -2.07, "segregation_energy_eV": {"r2SCAN": -0.041, "PBEsol": -0.044, "RPBE": -0.031}, "r2SCAN": {"without_the_guest": {"stacking": "cubic", "neighbours_ang": "9 Cu at 2.528, 3 Cu at 2.532", "bader_charge_e": 0.0}, "neighbours_ang": "6 Cu at 2.632, 6 Cu at 2.668", "move_off_the_site_ang": 0.0, "bader_charge_e": 0.12, "segregation_on_the_coarser_mesh_eV": -0.03}}, {"height_ang": -4.13, "segregation_energy_eV": {"r2SCAN": -0.003}, "r2SCAN": {"without_the_guest": {"stacking": "cubic", "neighbours_ang": "12 Cu at 2.528", "bader_charge_e": 0.0}, "neighbours_ang": "6 Cu at 2.632, 6 Cu at 2.668", "move_off_the_site_ang": 0.0, "bader_charge_e": 0.12, "segregation_on_the_coarser_mesh_eV": -0.002}}, {"height_ang": -6.2, "segregation_energy_eV": {"r2SCAN": -0.001}, "r2SCAN": {"without_the_guest": {"stacking": "cubic", "neighbours_ang": "12 Cu at 2.528", "bader_charge_e": 0.0}, "neighbours_ang": "6 Cu at 2.632, 6 Cu at 2.669", "move_off_the_site_ang": 0.0, "bader_charge_e": 0.13, "segregation_on_the_coarser_mesh_eV": -0.007}}, {"height_ang": -8.26, "role": "the reference", "stands_at_eV": 0.0, "r2SCAN": {"without_the_guest": {"stacking": "cubic", "neighbours_ang": "12 Cu at 2.528", "bader_charge_e": 0.0}, "neighbours_ang": "6 Cu at 2.632, 6 Cu at 2.669", "move_off_the_site_ang": 0.0, "bader_charge_e": 0.13}}], "change_in_the_fault's_energy_for_each_percent_of_those_sites_mJ_per_m2": {"about": "It's an estimate for dilute guests spread at random, with no segregation. One part sums the energies on the 5 atomic planes of Cu nearest the fault, and is uncertain by about 0.7, from the reference alone. The other is from the fault's own stress, as each per cent changes the lattice by +0.419%, taken as alike along all axes.", "r2SCAN": -3.5, "its_parts": {"from_the_sites": -4.2, "from_the_lattice": 0.7}}, "relaxation_volume_at_the_reference_from_the_cell's_pressure_r2SCAN_ang3": 14.4, "clean_fault_r2SCAN": {"energy_mJ_per_m2": 24.3, "expansion_along_the_normal_ang": 0.01, "volume_for_each_site_ang3": 11.43}, "perfect_crystal_r2SCAN": {"space_group": "Fm-3m (225)", "unstrained_cell_to_which_the_indices_refer": {"a_ang": 3.576, "b_ang": 3.576, "c_ang": 3.576, "alpha": 90.0, "beta": 90.0, "gamma": 90.0}, "bulk_modulus_at_fixed_shape_and_sites_GPa": 162}, "structures_r2SCAN": {"about": "The atoms are those nearest the guest, in Å from it, with z along the fault's normal.", "cell_ang": [[7.585, -4.379, 0.0], [0.0, 8.759, 0.0], [0.0, 0.0, 33.043]], "at_a_height_of_0.0_ang": ["Pb 0.000 0.000 0.000", "Cu 1.325 2.274 0.000", "Cu 2.632 0.010 0.000", "Cu -1.307 -2.284 0.000", "Cu 1.307 -2.284 0.000", "Cu -2.632 0.010 0.000", "Cu -1.325 2.274 0.000", "Cu -1.319 0.762 -2.194", "Cu -1.319 0.762 2.194", "Cu 0.000 -1.523 -2.194", "Cu 0.000 -1.523 2.194", "Cu 1.319 0.762 -2.194", "Cu 1.319 0.762 2.194", "Cu -2.521 -1.456 -2.095", "Cu -2.521 -1.456 2.095", "Cu 2.521 -1.456 -2.095", "Cu 2.521 -1.456 2.095", "Cu 0.000 2.912 -2.095", "Cu 0.000 2.912 2.095", "Cu -3.784 -2.185 0.000", "Cu 0.000 4.370 0.000", "Cu 3.784 -2.185 0.000", "Cu -2.550 2.929 -2.099", "Cu -2.550 2.929 2.099", "Cu 1.262 -3.673 -2.099", "Cu 1.262 -3.673 2.099", "Cu -1.266 -0.731 -4.198", "Cu -1.266 -0.731 4.198", "Cu 0.000 1.461 -4.198", "Cu 0.000 1.461 4.198"], "at_the_reference": ["Pb 0.000 0.000 0.000", "Cu 1.316 2.279 0.000", "Cu 2.632 0.000 0.000", "Cu -1.316 -2.279 0.000", "Cu 1.316 -2.279 0.000", "Cu -2.632 0.000 0.000", "Cu -1.316 2.279 0.000", "Cu 1.320 0.762 -2.191", "Cu -1.320 -0.762 2.191", "Cu 1.320 -0.762 2.191", "Cu 0.000 -1.524 -2.191", "Cu 0.000 1.524 2.191", "Cu -1.320 0.762 -2.191", "Cu 2.523 1.457 2.093", "Cu -2.523 -1.457 -2.093", "Cu 0.000 -2.914 2.093", "Cu 2.523 -1.457 -2.093", "Cu -2.523 1.457 2.093", "Cu 0.000 2.914 -2.093", "Cu 3.793 2.190 0.000", "Cu 0.000 4.379 0.000", "Cu 3.793 -2.190 0.000", "Cu 2.548 -2.929 2.094", "Cu 1.263 -3.671 -2.094", "Cu -1.263 3.671 2.094", "Cu -2.548 2.929 -2.094", "Cu 1.266 0.731 4.196", "Cu -1.266 -0.731 -4.196", "Cu 0.000 -1.462 4.196", "Cu 1.266 -0.731 -4.196"]}, "run_times": ["r²SCAN relaxation of the perfect crystal, in the DFT code (1 atoms): 12 s on 8 vCPUs (AMD EPYC).", "r²SCAN relaxation of a fault, with single points of it and of the perfect crystal, in the DFT code, in which at least one calculation stopped for want of memory (16 atoms): 551 s on 16 vCPUs (AMD EPYC).", "a search of a guest's sites and forms on the learned potential PET-MAD (192 atoms): 80 s on 16 vCPUs (AMD EPYC).", "r²SCAN runs of the wide cell without a guest, in the DFT code, 2 runs (192 atoms): 56 to 359 s each on 16 vCPUs (AMD EPYC).", "r²SCAN relaxation and single point of a guest at one site, in the DFT code, 5 runs (192 atoms): 1,434 to 1,908 s each on 16 vCPUs (AMD EPYC).", "PBEsol search for the perfect crystal's volume, in the DFT code (1 atoms): 4 s on 8 vCPUs (AMD EPYC).", "PBEsol single points on r²SCAN's structures, in the DFT code, 3 runs (192 atoms): 575 to 881 s each on 16 vCPUs (AMD EPYC).", "RPBE search for the perfect crystal's volume, in the DFT code (1 atoms): 6 s on 8 vCPUs (AMD EPYC).", "RPBE single points on r²SCAN's structures, in the DFT code, 3 runs (192 atoms): 401 to 643 s each on 16 vCPUs (AMD EPYC)."]}